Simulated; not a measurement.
{"formula": "SnAs2", "space_group": "Pa-3", "property": "orbital make-up of the electronic states", "method": {"name": "r²SCAN+rVV10, with Löwdin's projections of the states", "program": "our DFT code", "known_error": "In our tests on 61 crystals, our DFT code and VASP agreed within 0.05 eV on a centre and 1 point on a share nine times in ten, but another choice of orbitals often changes a share by 10 to 60% of itself, and typically moves a centre by 0.1 eV, or by 0.3 for an early metal's d and 0.7 for a metal's p."}, "notes": ["Our DFT code projects the states on free atoms' orbitals, made orthogonal by Löwdin's method, and our own script averages over energy, so counts and shares are approximate.", "A shell's centre is the mean energy of the middle 80% of its filled states, over all its element's atoms, and its marks are the means around their 10% and 90% points. Its count includes its share of the bonds, so a formally empty shell has one too.", "Energies are from the Fermi level, and states are counted down to −17 eV. A shell may have gaps between its marks, so its centre is a mean and needn't be a level. Weight in a distant band can pull a mark far out, and the centre too.", "Densities of states are of both spins, and are converged to about 5%, except beside narrow peaks and in dips. Those at the Fermi level are averaged over about 0.1 eV, so beside a steep edge they take in its tail.", "The rest of the states lies in shells that aren't named, such as most elements' outer s, or in no orbital, as between the atoms.", "These states are calculated without spin–orbit coupling, which would split Sn 5p."], "structure": {"cell": {"a": 6.589}, "sites": [["Sn", "4a", 0, 0, 0], ["As", "8c", 0.3953, 0.3953, 0.3953]], "relaxed_in": "r²SCAN+rVV10", "starting_structure": "a calculated one, made by putting other elements into a structure from the Materials Project or the Crystallography Open Database and relaxing it with the learned potential PET-OMat"}, "values": {"filled_shells": {"Sn 5s": {"electrons_per_atom": 1.4, "centre_eV": -7.91, "lower_mark_eV": -11.9, "upper_mark_eV": -3.5}, "Sn 5p": {"electrons_per_atom": 2.2, "centre_eV": null, "lower_mark_eV": null, "upper_mark_eV": -1.8}, "As 4s": {"electrons_per_atom": 1.7, "centre_eV": -11.06, "lower_mark_eV": -13.4, "upper_mark_eV": -5.3}, "As 4p": {"electrons_per_atom": 3.5, "centre_eV": -3.39, "lower_mark_eV": -8.1, "upper_mark_eV": -0.9}}, "states_at_the_fermi_level_per_eV_per_atom": 0.28, "mean_states_per_eV_per_atom_in_ranges_from_the_fermi_level": {"−1.5 to 0 eV": 0.36, "−0.3 to 0 eV": 0.23, "0 to 0.3 eV": 0.3, "0 to 1.5 eV": 0.33}, "shares_at_the_fermi_level_percent": {"As 4p": 68, "Sn 5s": 18, "Sn 5p": 6, "As 4s": 4, "the rest": 3}, "states_at_the_fermi_level_per_eV_per_atom_of_its_element": {"Sn 5s": 0.15, "Sn 5p": 0.055, "As 4s": 0.019, "As 4p": 0.29}}, "ground_state": {"method": "r²SCAN+rVV10", "program": "our DFT code", "energy_above_hull_meV_per_atom": 23, "magnetic_order": "none"}, "notes_on_the_results": {"notes": ["Part of Sn 5p lies far down, among the s bands, which pull its lower mark down to −11.9 eV, and can pull its centre too, which comes out at −4.81 eV, so neither is given as a value.", "Within 1.5 eV of the Fermi level the density of states, per eV and atom and averaged over about 0.1 eV, is highest (0.82) at the lower end of that range. Within 1.5 eV of the Fermi level it is lowest (0.22) at −0.15 eV.", "The remaining notes are on the crystal's structure and ground state.", "Another structure of this formula, one built by analogy with a form of GeAs₂, in space group Pbam, lies 5 meV per atom below the crystal."]}, "run_times": {"this_property": ["Our DFT code, r²SCAN+rVV10 single point with density of states (12 atoms, 6×6×6 k-mesh, 10×10×10 k-mesh for the density of states): 18 s on 16 vCPUs (AMD EPYC)."]}}